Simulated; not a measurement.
{"formula": "Sr3Cd8Ge4", "space_group": "I4/mmm", "property": "Seebeck coefficient against doping and temperature", "of": {"carriers": "electrons"}, "method": {"name": "Boltzmann equation at a constant relaxation time, on r²SCAN's bands with spin–orbit coupling", "program": "The DFT code and BoltzTraP2 26.3.1", "known_error": "In our tests on six undoped semimetals at 300 K, it had the wrong sign in four, and missed the measured coefficients by 9 to 177 μV/K. In later tests with the DFT code on ScAs and WSi₂, whose bands overlap by over 1 eV, it had the right signs, and missed their small coefficients by up to 7 μV/K. Our only test on a doped crystal whose bands overlap by over 0.1 eV in r²SCAN was Cu₃SbSe₄, which is really a semiconductor, and there it missed measured coefficients by up to 340 μV/K."}, "notes": ["Each mass is that of one parabolic band with as many electrons and the same conductivity or Seebeck coefficient. Those are of the electrons alone, and count the undoped crystal's own among them. The Seebeck mass is null where no such band was found.", "The values without an axis are for grains of all orientations side by side.", "While one sign of carrier conducts, the coefficient depends on how the relaxation time changes with energy, and not on its length. The second set of values has scattering in proportion to the density of states, which in doped crystals missed measurements by more, nearly always falling short, and sometimes had the wrong sign. Among undoped semimetals it had the measured sign in CoSi, NbP, NbAs, TaAs and ScAs, but on r²SCAN's bands not in Fe₂VAl.", "Doping only moves the Fermi level in the static crystal's bands, which is crude at 10²¹ per cm³. Phonon drag and polarons are left out, and whether the crystal can be so doped or so heated isn't calculated."], "caution": "Some of these results are doubtful; see the notes after them.", "structure": {"cell": {"a": 4.516, "c": 35.941}, "sites": [["Sr", "2a", 0, 0, 0], ["Sr", "4e", 0, 0, 0.3291], ["Cd", "4d", 0, 0.5, 0.25], ["Cd", "4e", 0, 0, 0.1303], ["Cd", "8g", 0, 0.5, 0.0816], ["Ge", "4e", 0, 0, 0.2039], ["Ge", "4e", 0, 0, 0.4651]], "relaxed_in": "r²SCAN", "starting_structure": "a calculated one from the Open Quantum Materials Database"}, "values": {"seebeck_coefficient_microvolt_per_K": null}, "ground_state": {"method": "r²SCAN", "program": "dft", "energy_above_hull_meV_per_atom": 0, "magnetic_order": "none"}, "notes_on_the_results": {"notes": ["The interpolation puts a band edge 47 meV beyond every calculated level, which is more than our check allows. So the figures are only a guide, and aren't counted as this crystal's values.", "The undoped crystal's own electrons and holes change the coefficient by 10 μV/K or more up to 10²¹ per cm³ at 300 K, up to 10²¹ at 600 K and up to 10²¹ at 900 K, and the second set's often at heavier doping and lower temperature too. Those values, of which some even have their sign reversed, hang on the overlap, and on giving electrons and holes the same relaxation time. r²SCAN can close a real gap.", "The bands have an overlap of 2.39 eV, against an overlap of 2.27 eV without spin–orbit coupling. A narrow gap or an overlap can change much with the method, and these results with it.", "Within 0.3 eV of their bottom, the conduction bands have minima at a point near k = (0.5, 0.38, 0) (4 valleys) and at the zone-boundary point k = (0.5, 0.5, 0.5) (one valley, 0.19 eV higher). Here k is in the reciprocal axes of the conventional cell. Valleys with a barrier of under 15 meV between them count as one.", "BoltzTraP2 interpolated the bands from 617 k-points that symmetry leaves distinct, and misses further points in and around the overlap by about 7 meV.", "If the real crystal has a gap, even HSE06 may leave it too narrow or closed, since the structure was relaxed without one, which can move the bonds that set it.", "The undoped values hang on the overlap, and the coefficient above all on the assumption that electrons and holes have the same relaxation time. At 300, 600 and 900 K the two sets disagree even in its sign, so the bands alone don't settle it.", "No doping that was calculated gives the coefficient the carriers' own sign, so they have no power factor."]}, "run_times": {"this_property": ["r²SCAN+SOC single point with band energies, 6 runs (15 atoms, 243 k-points): from 40 s (bands at 21 k-points) to 4.6 min (bands at 130 k-points) on 16 vCPUs (Intel Xeon), summing to 17 min.", "BoltzTraP2, band interpolation and Boltzmann transport (15 atoms, 21 bands, 617 irreducible k-points): 13 s on 4 vCPUs (AMD EPYC).", "BoltzTraP2, band interpolation and search for valleys (15 atoms, 21 bands, 617 irreducible k-points): 9 s on 4 vCPUs (AMD EPYC).", "Together these used 4.7 vCPU-hours."]}}